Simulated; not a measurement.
{"formula": "V8C7", "space_group": "P4_332", "property": "Raman spectrum", "method": {"name": "harmonic modes at Γ, from force constants by perturbation theory in r²SCAN", "program": "The DFT code, with our own scripts for the modes and their symmetries", "known_error": "In our tests on 8 metals, half of 23 measured Raman lines were met within 2.1%, but three were 13 to 15% off."}, "notes": ["Only a few kinds of bond are examined in naming a mode's motion, so it may also stretch others.", "The lines' areas aren't calculated.", "The k-points can move a metal's low modes far: in our tests a denser mesh raised one by half in one metal, and made a large imaginary one real in another."], "caution": "Some of these results are doubtful; see the notes after them.", "values": {"lines_allowed_by_symmetry": 42, "strongest_line_cm-1": null, "strongest_line_percent_of_area": null, "strongest_line_efficiency_1e-9_per_cm_per_sr": null, "total_efficiency_1e-9_per_cm_per_sr": null, "lines": [{"frequency_cm-1": 185, "symmetry": "E", "kinetic_energy_and_motion": "V 87%"}, {"frequency_cm-1": 192, "symmetry": "A1", "kinetic_energy_and_motion": "V 85%"}, {"frequency_cm-1": 198, "symmetry": "T2", "kinetic_energy_and_motion": "V 89%"}, {"frequency_cm-1": 217, "symmetry": "E", "kinetic_energy_and_motion": "V 87%"}, {"frequency_cm-1": 221, "symmetry": "T2", "kinetic_energy_and_motion": "V 96%"}, {"frequency_cm-1": 227, "symmetry": "E", "kinetic_energy_and_motion": "V 97%"}, {"frequency_cm-1": 244, "symmetry": "T2", "kinetic_energy_and_motion": "V 98%"}, {"frequency_cm-1": 250, "symmetry": "E", "kinetic_energy_and_motion": "V 99%"}, {"frequency_cm-1": 263, "symmetry": "T2", "kinetic_energy_and_motion": "V 96%"}, {"frequency_cm-1": 270, "symmetry": "E", "kinetic_energy_and_motion": "V 94%"}, {"frequency_cm-1": 279, "symmetry": "T2", "kinetic_energy_and_motion": "V 94%"}, {"frequency_cm-1": 282, "symmetry": "A1", "kinetic_energy_and_motion": "V 100%"}, {"frequency_cm-1": 297, "symmetry": "T2", "kinetic_energy_and_motion": "V 97%"}, {"frequency_cm-1": 307, "symmetry": "T2", "kinetic_energy_and_motion": "V 97%"}, {"frequency_cm-1": 313, "symmetry": "T2", "kinetic_energy_and_motion": "V 98%"}, {"frequency_cm-1": 320, "symmetry": "T2", "kinetic_energy_and_motion": "V 98%"}, {"frequency_cm-1": 328, "symmetry": "E", "kinetic_energy_and_motion": "V 99%"}, {"frequency_cm-1": 333, "symmetry": "T2", "kinetic_energy_and_motion": "V 98%"}, {"frequency_cm-1": 338, "symmetry": "A1", "kinetic_energy_and_motion": "V 100%"}, {"frequency_cm-1": 344, "symmetry": "E", "kinetic_energy_and_motion": "V 98%"}, {"frequency_cm-1": 366, "symmetry": "T2", "kinetic_energy_and_motion": "V 99%"}, {"frequency_cm-1": 367, "symmetry": "E", "kinetic_energy_and_motion": "V 99%"}, {"frequency_cm-1": 377, "symmetry": "A1", "kinetic_energy_and_motion": "V 99%"}, {"frequency_cm-1": 378, "symmetry": "T2", "kinetic_energy_and_motion": "V 99%"}, {"frequency_cm-1": 550, "symmetry": "T2", "kinetic_energy_and_motion": "C 95%; stretches V–C"}, {"frequency_cm-1": 556, "symmetry": "T2", "kinetic_energy_and_motion": "C 91%; stretches V–C"}, {"frequency_cm-1": 561, "symmetry": "E", "kinetic_energy_and_motion": "C 88%; stretches V–C"}, {"frequency_cm-1": 565, "symmetry": "A1", "kinetic_energy_and_motion": "C 86%; stretches V–C"}, {"frequency_cm-1": 569, "symmetry": "E", "kinetic_energy_and_motion": "C 93%; stretches V–C"}, {"frequency_cm-1": 577, "symmetry": "T2", "kinetic_energy_and_motion": "C 94%; stretches V–C"}, {"frequency_cm-1": 593, "symmetry": "T2", "kinetic_energy_and_motion": "C 95%; stretches V–C"}, {"frequency_cm-1": 596, "symmetry": "E", "kinetic_energy_and_motion": "C 94%; stretches V–C"}, {"frequency_cm-1": 616, "symmetry": "E", "kinetic_energy_and_motion": "C 97%; stretches V–C"}, {"frequency_cm-1": 638, "symmetry": "T2", "kinetic_energy_and_motion": "C 97%; stretches V–C"}, {"frequency_cm-1": 665, "symmetry": "T2", "kinetic_energy_and_motion": "C 96%; stretches V–C"}, {"frequency_cm-1": 674, "symmetry": "E", "kinetic_energy_and_motion": "C 97%; stretches V–C"}, {"frequency_cm-1": 677, "symmetry": "T2", "kinetic_energy_and_motion": "C 98%; stretches V–C"}, {"frequency_cm-1": 702, "symmetry": "E", "kinetic_energy_and_motion": "C 99%; stretches V–C"}, {"frequency_cm-1": 704, "symmetry": "A1", "kinetic_energy_and_motion": "C 98%; stretches V–C"}, {"frequency_cm-1": 718, "symmetry": "T2", "kinetic_energy_and_motion": "C 99%; stretches V–C"}, {"frequency_cm-1": 807, "symmetry": "T2", "kinetic_energy_and_motion": "C 94%; stretches V–C"}, {"frequency_cm-1": 808, "symmetry": "E", "kinetic_energy_and_motion": "C 94%; stretches V–C"}], "optical_modes_by_where_symmetry_allows_them": {"Raman": "6A1 + 15E + 21T2", "infrared": "23T1", "neither Raman nor infrared": "9A2"}}, "structure": {"cell": {"a": 8.3}, "sites": [["V", "8c", 0.3783, 0.3783, 0.3783], ["V", "24e", 0.1051, 0.1312, 0.8779], ["C", "4a", 0.125, 0.125, 0.125], ["C", "12d", 0.125, 0.3742, 0.8758], ["C", "12d", 0.125, 0.6293, 0.6207]], "relaxed_in": "r²SCAN", "starting_structure": "a calculated one from the Materials Project"}, "ground_state": {"method": "r²SCAN", "program": "dft", "energy_above_hull_meV_per_atom": 3, "magnetic_order": "none"}, "notes_on_the_results": {"notes": ["In r²SCAN the crystal has no gap, so any laser would be in resonance.", "A separate calculation of its harmonic spectrum, by frozen waves, found no imaginary mode at its own wavevectors."]}, "run_times": {"this_property": ["r²SCAN DFPT Γ-point phonons with their ground state (60 atoms, 256 k-points): 8.1 h on 32 vCPUs (Intel Xeon)."]}}